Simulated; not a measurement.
{"material": "amorphous Si₀.₈P₀.₂O₂.₁ on 4H-SiC", "family": "amorphous insulators on GaN and silicon carbide", "design": {"channel": "4H-SiC", "host": "Si", "guest": "P", "share": 0.2, "nitrogen": 0}, "what": "one periodic stack of amorphous Si₀.₈P₀.₂O₂.₁ and 4H-SiC(0001), with two interfaces", "formula": "C120H24O75P6Si144", "method": "Quenched from the melt with the learned potential PET-MAD, and partly relaxed in r²SCAN with the channel's inner planes held. The barriers use this stack's line-up, HSE06 edges for the channel, and dielectric-dependent PBE0 edges for the vibrating glass. The channel is two mirrored halves, whose backs are capped with hydrogen and face each other across a gap.", "check_against_measurements": {"summary": "Barriers for holes were compared with 18 photoemission values from three groups, mostly of simple oxides on GaN. A change of insulator within one group's values was 0.63 eV off, against 1.03 eV for predicting no change, but among the metal oxides alone it was hardly better than predicting no change. Barriers for electrons failed the same check (1.6 eV off, no better than no change), and oxynitrides, the interface's own dipole and the other properties are unchecked.", "properties": {"barrier for holes": {"bar": "missed, with an error in a change of 0.63 eV, where 0.5 was allowed and predicting no change gives 1.03", "least_change_taken_as_resolved": "0.65 eV"}}, "failed": {"barrier for electrons": "an error in a change of 1.63 eV, against a bar of 0.50 and 1.60 for predicting no change"}}, "known_limit": "Against 12 measured cases on GaN and SiC, ten of this method's conduction edges were within about 0.8 eV, as often high as low. MgO's was about 3 eV too low, and that of an oxide of Al and Ti 1.5 eV too high. So a change in the barrier for electrons between insulators was no better than predicting none.", "caveats": ["By our own rule, a cell is partly crystallised if its cations' strongest Bragg peak is over half a perfect crystal's. Glassy ones have 0.15 to 0.4 of it, and some lie between.", "The hybrid's gaps of these glasses can miss those of real films by about 2 eV either way. Silica's is 9.9 eV against a measured 8.9 (Afanas'ev and Stesmans, 2000), and MgO's barriers on GaN are 2.3 eV for holes and 0.1 for electrons, against a measured 1.2 and 2.8 (Supardan and colleagues, 2019)."], "against_photoemission": "This very pair wasn't compared. In the check's SiO₂ on 4H-SiC, the insulator's conduction edge over the channel's valence edge is 0.13 eV above one group's measured value, and the barrier for holes is 0.88 eV above one group's measured value. This design may miss by another amount.", "quench_ps": 13.8, "partly_crystallised": false, "strongest_bragg_peak_of_the_cations": 0.313, "barriers_ev": {"electrons": 2.943, "holes": 3.148}, "r2scan_gap_at_one_k_point_ev": 2.558, "largest_force_left_ev_angstrom": 0.085, "structure_from_learned_potential": {"lattice_angstrom": [[9.228, 5.328, 0.0], [-9.228, 5.328, 0.0], [0.0, 0.0, 43.555]], "sites_fractional": [["Si", 0.0008, 0.508, 0.6293], ["Si", 0.1623, 0.8385, 0.6299], ["Si", 0.9974, 0.004, 0.6283], ["Si", 0.1685, 0.3506, 0.6315], ["Si", 0.3335, 0.677, 0.626], ["Si", 0.3295, 0.1746, 0.6307], ["Si", 0.5058, 0.5068, 0.6286], ["Si", 0.6591, 0.8312, 0.6299], ["Si", 0.5046, 0.0109, 0.6306], ["Si", 0.6667, 0.3377, 0.629], ["Si", 0.8365, 0.6765, 0.6295], ["Si", 0.8315, 0.1736, 0.6297], ["C", 0.164, 0.6736, 0.6135], ["C", 0.3331, 0.0064, 0.6173], ["C", 0.1646, 0.1769, 0.6165], ["C", 0.3372, 0.5076, 0.6147], ["C", 0.5011, 0.8433, 0.6146], ["C", 0.4987, 0.3363, 0.6154], ["C", 0.6695, 0.6723, 0.6141], ["C", 0.8286, 0.003, 0.6164], ["C", 0.6671, 0.1727, 0.6137], ["C", 0.833, 0.5065, 0.616], ["C", 0.0003, 0.8396, 0.6133], ["C", 0.9995, 0.3393, 0.6154], ["Si", 0.1656, 0.6679, 0.5709], ["Si", 0.3333, 0.0011, 0.5724], ["Si", 0.1665, 0.1691, 0.5721], ["Si", 0.3338, 0.5005, 0.5714], ["Si", 0.5007, 0.8357, 0.5713], ["Si", 0.4995, 0.3333, 0.5716], ["Si", 0.6675, 0.6678, 0.5712], ["Si", 0.832, 0.0002, 0.572], ["Si", 0.6667, 0.1674, 0.5712], ["Si", 0.8335, 0.5012, 0.5718], ["Si", 0.9999, 0.8339, 0.5709], ["Si", 0.0, 0.3342, 0.5718], ["C", 0.1667, 0.5, 0.5571], ["C", 0.3333, 0.8333, 0.5571], ["C", 0.1667, 1.0, 0.5571], ["C", 0.3333, 0.3333, 0.5571], ["C", 0.5, 0.6667, 0.5571], ["C", 0.5, 0.1667, 0.5571], ["C", 0.6667, 0.5, 0.5571], ["C", 0.8333, 0.8333, 0.5571], ["C", 0.6667, 1.0, 0.5571], ["C", 0.8333, 0.3333, 0.5571], ["C", 0.0, 0.6667, 0.5571], ["C", 0.0, 0.1667, 0.5571], ["Si", 0.1667, 0.5, 0.5136], ["Si", 0.3333, 0.8333, 0.5136], ["Si", 0.1667, 1.0, 0.5136], ["Si", 0.3333, 0.3333, 0.5136], ["Si", 0.5, 0.6667, 0.5136], ["Si", 0.5, 0.1667, 0.5136], ["Si", 0.6667, 0.5, 0.5136], ["Si", 0.8333, 0.8333, 0.5136], ["Si", 0.6667, 1.0, 0.5136], ["Si", 0.8333, 0.3333, 0.5136], ["Si", 0.0, 0.6667, 0.5136], ["Si", 0.0, 0.1667, 0.5136], ["C", 0.1667, 0.6667, 0.4991], ["C", 0.3333, 0.0, 0.4991], ["C", 0.1667, 0.1667, 0.4991], ["C", 0.3333, 0.5, 0.4991], ["C", 0.5, 0.8333, 0.4991], ["C", 0.5, 0.3333, 0.4991], ["C", 0.6667, 0.6667, 0.4991], ["C", 0.8333, 0.0, 0.4991], ["C", 0.6667, 0.1667, 0.4991], ["C", 0.8333, 0.5, 0.4991], ["C", 0.0, 0.8333, 0.4991], ["C", 0.0, 0.3333, 0.4991], ["Si", 0.1667, 0.6667, 0.4558], ["Si", 0.3333, 0.0, 0.4558], ["Si", 0.1667, 0.1667, 0.4558], ["Si", 0.3333, 0.5, 0.4558], ["Si", 0.5, 0.8333, 0.4558], ["Si", 0.5, 0.3333, 0.4558], ["Si", 0.6667, 0.6667, 0.4558], ["Si", 0.8333, 0.0, 0.4558], ["Si", 0.6667, 0.1667, 0.4558], ["Si", 0.8333, 0.5, 0.4558], ["Si", 0.0, 0.8333, 0.4558], ["Si", 0.0, 0.3333, 0.4558], ["C", 1.0, 0.5, 0.4414], ["C", 0.1667, 0.8333, 0.4414], ["C", 0.0, 0.0, 0.4414], ["C", 0.1667, 0.3333, 0.4414], ["C", 0.3333, 0.6667, 0.4414], ["C", 0.3333, 0.1667, 0.4414], ["C", 0.5, 0.5, 0.4414], ["C", 0.6667, 0.8333, 0.4414], ["C", 0.5, 1.0, 0.4414], ["C", 0.6667, 0.3333, 0.4414], ["C", 0.8333, 0.6667, 0.4414], ["C", 0.8333, 0.1667, 0.4414], ["Si", 1.0, 0.5, 0.398], ["Si", 0.1667, 0.8333, 0.398], ["Si", 0.0, 0.0, 0.398], ["Si", 0.1667, 0.3333, 0.398], ["Si", 0.3333, 0.6667, 0.398], ["Si", 0.3333, 0.1667, 0.398], ["Si", 0.5, 0.5, 0.398], ["Si", 0.6667, 0.8333, 0.398], ["Si", 0.5, 1.0, 0.398], ["Si", 0.6667, 0.3333, 0.398], ["Si", 0.8333, 0.6667, 0.398], ["Si", 0.8333, 0.1667, 0.398], ["C", 0.1667, 0.6667, 0.3835], ["C", 0.3333, 0.0, 0.3835], ["C", 0.1667, 0.1667, 0.3835], ["C", 0.3333, 0.5, 0.3835], ["C", 0.5, 0.8333, 0.3835], ["C", 0.5, 0.3333, 0.3835], ["C", 0.6667, 0.6667, 0.3835], ["C", 0.8333, 0.0, 0.3835], ["C", 0.6667, 0.1667, 0.3835], ["C", 0.8333, 0.5, 0.3835], ["C", 0.0, 0.8333, 0.3835], ["C", 0.0, 0.3333, 0.3835], ["H", 0.1667, 0.6667, 0.3589], ["H", 0.3333, 0.0, 0.3589], ["H", 0.1667, 0.1667, 0.3589], ["H", 0.3333, 0.5, 0.3589], ["H", 0.5, 0.8333, 0.3589], ["H", 0.5, 0.3333, 0.3589], ["H", 0.6667, 0.6667, 0.3589], ["H", 0.8333, 0.0, 0.3589], ["H", 0.6667, 0.1667, 0.3589], ["H", 0.8333, 0.5, 0.3589], ["H", 0.0, 0.8333, 0.3589], ["H", 0.0, 0.3333, 0.3589], ["Si", 0.0012, 0.4978, 0.0016], ["Si", 0.1681, 0.837, 0.9982], ["Si", 0.0056, 0.0007, 0.9987], ["Si", 0.1656, 0.3325, 0.0006], ["Si", 0.3331, 0.6625, 0.9994], ["Si", 0.3379, 0.1685, 0.0017], ["Si", 0.5006, 0.4964, 0.0017], ["Si", 0.6658, 0.8345, 0.9989], ["Si", 0.5071, 0.9983, 0.9998], ["Si", 0.6656, 0.3319, 0.0008], ["Si", 0.8361, 0.6631, 0.999], ["Si", 0.8383, 0.1705, 0.002], ["C", 0.1684, 0.6694, 0.013], ["C", 0.3375, 0.9992, 0.0132], ["C", 0.1687, 0.1666, 0.0142], ["C", 0.3336, 0.4983, 0.0145], ["C", 0.4995, 0.8299, 0.0144], ["C", 0.5022, 0.3327, 0.0168], ["C", 0.6693, 0.668, 0.0128], ["C", 0.836, 0.9995, 0.013], ["C", 0.6686, 0.1665, 0.0147], ["C", 0.8336, 0.498, 0.0146], ["C", 0.001, 0.8327, 0.0137], ["C", 0.0032, 0.3343, 0.0169], ["Si", 0.1672, 0.6678, 0.0573], ["Si", 0.3341, 0.9994, 0.0574], ["Si", 0.1667, 0.1667, 0.0578], ["Si", 0.333, 0.4996, 0.0579], ["Si", 0.4997, 0.8325, 0.0578], ["Si", 0.5003, 0.3331, 0.0589], ["Si", 0.6675, 0.6674, 0.0573], ["Si", 0.834, 0.9995, 0.0573], ["Si", 0.6667, 0.1667, 0.058], ["Si", 0.8332, 0.4996, 0.0579], ["Si", 0.0001, 0.8332, 0.0574], ["Si", 0.0006, 0.3335, 0.0589], ["C", 0.1667, 0.5, 0.0721], ["C", 0.3333, 0.8333, 0.0721], ["C", 0.1667, 1.0, 0.0721], ["C", 0.3333, 0.3333, 0.0721], ["C", 0.5, 0.6667, 0.0721], ["C", 0.5, 0.1667, 0.0721], ["C", 0.6667, 0.5, 0.0721], ["C", 0.8333, 0.8333, 0.0721], ["C", 0.6667, 1.0, 0.0721], ["C", 0.8333, 0.3333, 0.0721], ["C", 0.0, 0.6667, 0.0721], ["C", 0.0, 0.1667, 0.0721], ["Si", 0.1667, 0.5, 0.1156], ["Si", 0.3333, 0.8333, 0.1156], ["Si", 0.1667, 1.0, 0.1156], ["Si", 0.3333, 0.3333, 0.1156], ["Si", 0.5, 0.6667, 0.1156], ["Si", 0.5, 0.1667, 0.1156], ["Si", 0.6667, 0.5, 0.1156], ["Si", 0.8333, 0.8333, 0.1156], ["Si", 0.6667, 1.0, 0.1156], ["Si", 0.8333, 0.3333, 0.1156], ["Si", 0.0, 0.6667, 0.1156], ["Si", 0.0, 0.1667, 0.1156], ["C", 0.1667, 0.6667, 0.1301], ["C", 0.3333, 0.0, 0.1301], ["C", 0.1667, 0.1667, 0.1301], ["C", 0.3333, 0.5, 0.1301], ["C", 0.5, 0.8333, 0.1301], ["C", 0.5, 0.3333, 0.1301], ["C", 0.6667, 0.6667, 0.1301], ["C", 0.8333, 0.0, 0.1301], ["C", 0.6667, 0.1667, 0.1301], ["C", 0.8333, 0.5, 0.1301], ["C", 0.0, 0.8333, 0.1301], ["C", 0.0, 0.3333, 0.1301], ["Si", 0.1667, 0.6667, 0.1734], ["Si", 0.3333, 0.0, 0.1734], ["Si", 0.1667, 0.1667, 0.1734], ["Si", 0.3333, 0.5, 0.1734], ["Si", 0.5, 0.8333, 0.1734], ["Si", 0.5, 0.3333, 0.1734], ["Si", 0.6667, 0.6667, 0.1734], ["Si", 0.8333, 0.0, 0.1734], ["Si", 0.6667, 0.1667, 0.1734], ["Si", 0.8333, 0.5, 0.1734], ["Si", 0.0, 0.8333, 0.1734], ["Si", 0.0, 0.3333, 0.1734], ["C", 1.0, 0.5, 0.1878], ["C", 0.1667, 0.8333, 0.1878], ["C", 0.0, 0.0, 0.1878], ["C", 0.1667, 0.3333, 0.1878], ["C", 0.3333, 0.6667, 0.1878], ["C", 0.3333, 0.1667, 0.1878], ["C", 0.5, 0.5, 0.1878], ["C", 0.6667, 0.8333, 0.1878], ["C", 0.5, 1.0, 0.1878], ["C", 0.6667, 0.3333, 0.1878], ["C", 0.8333, 0.6667, 0.1878], ["C", 0.8333, 0.1667, 0.1878], ["Si", 1.0, 0.5, 0.2312], ["Si", 0.1667, 0.8333, 0.2312], ["Si", 0.0, 0.0, 0.2312], ["Si", 0.1667, 0.3333, 0.2312], ["Si", 0.3333, 0.6667, 0.2312], ["Si", 0.3333, 0.1667, 0.2312], ["Si", 0.5, 0.5, 0.2312], ["Si", 0.6667, 0.8333, 0.2312], ["Si", 0.5, 1.0, 0.2312], ["Si", 0.6667, 0.3333, 0.2312], ["Si", 0.8333, 0.6667, 0.2312], ["Si", 0.8333, 0.1667, 0.2312], ["C", 0.1667, 0.6667, 0.2457], ["C", 0.3333, 0.0, 0.2457], ["C", 0.1667, 0.1667, 0.2457], ["C", 0.3333, 0.5, 0.2457], ["C", 0.5, 0.8333, 0.2457], ["C", 0.5, 0.3333, 0.2457], ["C", 0.6667, 0.6667, 0.2457], ["C", 0.8333, 0.0, 0.2457], ["C", 0.6667, 0.1667, 0.2457], ["C", 0.8333, 0.5, 0.2457], ["C", 0.0, 0.8333, 0.2457], ["C", 0.0, 0.3333, 0.2457], ["H", 0.1667, 0.6667, 0.2703], ["H", 0.3333, 0.0, 0.2703], ["H", 0.1667, 0.1667, 0.2703], ["H", 0.3333, 0.5, 0.2703], ["H", 0.5, 0.8333, 0.2703], ["H", 0.5, 0.3333, 0.2703], ["H", 0.6667, 0.6667, 0.2703], ["H", 0.8333, 0.0, 0.2703], ["H", 0.6667, 0.1667, 0.2703], ["H", 0.8333, 0.5, 0.2703], ["H", 0.0, 0.8333, 0.2703], ["H", 0.0, 0.3333, 0.2703], ["O", 0.1375, 0.8408, 0.6675], ["O", 0.0225, 0.4755, 0.8614], ["O", 0.4975, 0.471, 0.9648], ["Si", 0.563, 0.6472, 0.6887], ["O", 0.7278, 0.1766, 0.7775], ["O", 0.5336, 0.499, 0.8638], ["P", 0.8028, 0.5276, 0.7908], ["O", 0.9712, 0.8188, 0.9159], ["O", 0.3661, 0.1531, 0.8647], ["Si", 0.0993, 0.9359, 0.9378], ["O", 0.6964, 0.614, 0.9128], ["Si", 0.0027, 0.0342, 0.7306], ["O", 0.491, 0.1623, 0.7593], ["O", 0.4162, 0.5577, 0.9112], ["Si", 0.1897, 0.1857, 0.787], ["O", 0.8811, 0.6809, 0.7827], ["O", 0.2507, 0.3565, 0.7754], ["O", 0.1757, 0.3967, 0.6685], ["O", 0.2152, 0.0471, 0.9124], ["Si", 0.6643, 0.2452, 0.7531], ["O", 0.6921, 0.2159, 0.7183], ["O", 0.8349, 0.9981, 0.7235], ["O", 0.0006, 0.4771, 0.9645], ["O", 0.3176, 0.1877, 0.6681], ["O", 0.052, 0.4049, 0.7551], ["O", 0.6244, 0.7938, 0.6664], ["Si", 0.6679, 0.8466, 0.8041], ["O", 0.4848, 0.3494, 0.9141], ["Si", 0.0326, 0.5043, 0.898], ["O", 0.0311, 0.0932, 0.7656], ["O", 0.4641, 0.0726, 0.9093], ["O", 0.5851, 0.6922, 0.8211], ["O", 0.025, 0.5223, 0.6668], ["O", 0.5326, 0.5155, 0.6657], ["O", 0.8398, 0.9324, 0.8185], ["O", 0.0019, 0.8852, 0.718], ["Si", 0.4089, 0.1496, 0.828], ["O", 0.1534, 0.4812, 0.8085], ["Si", 0.3494, 0.6525, 0.9252], ["Si", 0.9119, 0.8803, 0.8485], ["O", 0.328, 0.6452, 0.9622], ["O", 0.355, 0.1845, 0.9643], ["O", 0.8155, 0.1807, 0.6674], ["O", 0.722, 0.0346, 0.9188], ["O", 0.9905, 0.3489, 0.9137], ["O", 0.4122, 0.589, 0.7072], ["O", 0.8564, 0.1927, 0.965], ["O", 0.8324, 0.1781, 0.8319], ["O", 0.5801, 0.1895, 0.8257], ["O", 0.7304, 0.4155, 0.7641], ["Si", 0.5319, 0.5096, 0.9009], ["O", 0.6511, 0.8429, 0.9611], ["O", 0.1646, 0.8571, 0.9604], ["O", 0.6929, 0.83, 0.7695], ["Si", 0.4956, 0.3269, 0.9501], ["O", 0.0624, 0.8965, 0.8393], ["P", 0.1838, 0.457, 0.7734], ["Si", 0.6858, 0.8514, 0.733], ["O", 0.1439, 0.1627, 0.7109], ["O", 0.6694, 0.3238, 0.6664], ["O", 0.4731, 0.8197, 0.9195], ["O", 0.5243, 0.8377, 0.7297], ["O", 0.603, 0.9491, 0.8135], ["O", 0.0906, 0.1825, 0.8184], ["O", 0.9379, 0.0273, 0.8662], ["Si", 0.9965, 0.8463, 0.6818], ["O", 0.1995, 0.6157, 0.9085], ["O", 0.9186, 0.5559, 0.9091], ["O", 0.4151, 0.3349, 0.7179], ["O", 0.3183, 0.6809, 0.6626], ["O", 0.2067, 0.6283, 0.7139], ["Si", 0.9954, 0.3315, 0.95], ["O", 0.3432, 0.2328, 0.8097], ["O", 0.0293, 0.005, 0.9612], ["O", 0.9925, 0.9833, 0.6654], ["P", 0.304, 0.2024, 0.7036], ["O", 0.3165, 0.8887, 0.7532], ["Si", 0.6763, 0.1874, 0.6817], ["Si", 0.6444, 0.5962, 0.8376], ["O", 0.6735, 0.494, 0.8142], ["O", 0.2526, 0.8888, 0.8757], ["P", 0.3366, 0.0442, 0.8918], ["Si", 0.3663, 0.6829, 0.7296], ["Si", 0.9366, 0.11, 0.8339], ["O", 0.1424, 0.7046, 0.8283], ["O", 0.5328, 0.0394, 0.6683], ["Si", 0.8549, 0.652, 0.9245], ["O", 0.7949, 0.715, 0.855], ["O", 0.6414, 0.3297, 0.9633], ["O", 0.8951, 0.4741, 0.8095], ["O", 0.8452, 0.6495, 0.962], ["P", 0.3369, 0.034, 0.7496], ["Si", 0.1939, 0.863, 0.8399], ["Si", 0.1803, 0.549, 0.6806], ["O", 0.6823, 0.7131, 0.7161], ["P", 0.6049, 0.9352, 0.9384], ["O", 0.3175, 0.0649, 0.7145], ["Si", 0.0525, 0.5319, 0.8263], ["Si", 0.6806, 0.1266, 0.8125], ["O", 0.1403, 0.3307, 0.9631], ["O", 0.8557, 0.6998, 0.6673], ["O", 0.3239, 0.9781, 0.8192], ["O", 0.2341, 0.0702, 0.7671], ["O", 0.32, 0.6095, 0.7643], ["O", 0.5341, 0.9952, 0.9625]]}, "structure_after_r2scan": {"lattice_angstrom": [[9.228, 5.328, 0.0], [-9.228, 5.328, 0.0], [0.0, 0.0, 43.555]], "sites_fractional": [["Si", 0.0012, 0.5049, 0.6293], ["Si", 0.1624, 0.8358, 0.6294], ["Si", 0.9967, 0.0006, 0.6284], ["Si", 0.1681, 0.3463, 0.6311], ["Si", 0.3329, 0.6735, 0.6262], ["Si", 0.3296, 0.1708, 0.6306], ["Si", 0.5051, 0.5035, 0.6281], ["Si", 0.6586, 0.8277, 0.6296], ["Si", 0.5041, 0.0073, 0.6302], ["Si", 0.6667, 0.3346, 0.629], ["Si", 0.8359, 0.6729, 0.6289], ["Si", 0.8316, 0.1703, 0.6292], ["C", 0.1642, 0.6712, 0.6135], ["C", 0.3331, 0.0038, 0.6171], ["C", 0.1646, 0.1734, 0.6167], ["C", 0.3369, 0.5048, 0.6146], ["C", 0.5003, 0.8399, 0.6146], ["C", 0.4984, 0.3331, 0.6154], ["C", 0.6691, 0.6694, 0.6138], ["C", 0.8285, 0.0, 0.6163], ["C", 0.6671, 0.1701, 0.6136], ["C", 0.8331, 0.5035, 0.6159], ["C", 0.0001, 0.8372, 0.6131], ["C", 0.9993, 0.3364, 0.6152], ["Si", 0.1656, 0.6676, 0.571], ["Si", 0.3334, 0.0005, 0.5723], ["Si", 0.1663, 0.1684, 0.5722], ["Si", 0.3338, 0.5001, 0.5714], ["Si", 0.5005, 0.8351, 0.5713], ["Si", 0.4994, 0.3326, 0.5717], ["Si", 0.6676, 0.6674, 0.5711], ["Si", 0.8319, 0.9995, 0.572], ["Si", 0.6666, 0.167, 0.5711], ["Si", 0.8335, 0.5005, 0.5718], ["Si", 0.9999, 0.8335, 0.5709], ["Si", 0.9999, 0.3336, 0.5718], ["C", 0.1667, 0.5, 0.5571], ["C", 0.3333, 0.8333, 0.5571], ["C", 0.1667, 1.0, 0.5571], ["C", 0.3333, 0.3333, 0.5571], ["C", 0.5, 0.6667, 0.5571], ["C", 0.5, 0.1667, 0.5571], ["C", 0.6667, 0.5, 0.5571], ["C", 0.8333, 0.8333, 0.5571], ["C", 0.6667, 1.0, 0.5571], ["C", 0.8333, 0.3333, 0.5571], ["C", 0.0, 0.6667, 0.5571], ["C", 0.0, 0.1667, 0.5571], ["Si", 0.1667, 0.5, 0.5136], ["Si", 0.3333, 0.8333, 0.5136], ["Si", 0.1667, 1.0, 0.5136], ["Si", 0.3333, 0.3333, 0.5136], ["Si", 0.5, 0.6667, 0.5136], ["Si", 0.5, 0.1667, 0.5136], ["Si", 0.6667, 0.5, 0.5136], ["Si", 0.8333, 0.8333, 0.5136], ["Si", 0.6667, 1.0, 0.5136], ["Si", 0.8333, 0.3333, 0.5136], ["Si", 0.0, 0.6667, 0.5136], ["Si", 0.0, 0.1667, 0.5136], ["C", 0.1667, 0.6667, 0.4991], ["C", 0.3333, 0.0, 0.4991], ["C", 0.1667, 0.1667, 0.4991], ["C", 0.3333, 0.5, 0.4991], ["C", 0.5, 0.8333, 0.4991], ["C", 0.5, 0.3333, 0.4991], ["C", 0.6667, 0.6667, 0.4991], ["C", 0.8333, 0.0, 0.4991], ["C", 0.6667, 0.1667, 0.4991], ["C", 0.8333, 0.5, 0.4991], ["C", 0.0, 0.8333, 0.4991], ["C", 0.0, 0.3333, 0.4991], ["Si", 0.1667, 0.6667, 0.4558], ["Si", 0.3333, 0.0, 0.4558], ["Si", 0.1667, 0.1667, 0.4558], ["Si", 0.3333, 0.5, 0.4558], ["Si", 0.5, 0.8333, 0.4558], ["Si", 0.5, 0.3333, 0.4558], ["Si", 0.6667, 0.6667, 0.4558], ["Si", 0.8333, 0.0, 0.4558], ["Si", 0.6667, 0.1667, 0.4558], ["Si", 0.8333, 0.5, 0.4558], ["Si", 0.0, 0.8333, 0.4558], ["Si", 0.0, 0.3333, 0.4558], ["C", 1.0, 0.5, 0.4414], ["C", 0.1667, 0.8333, 0.4414], ["C", 0.0, 0.0, 0.4414], ["C", 0.1667, 0.3333, 0.4414], ["C", 0.3333, 0.6667, 0.4414], ["C", 0.3333, 0.1667, 0.4414], ["C", 0.5, 0.5, 0.4414], ["C", 0.6667, 0.8333, 0.4414], ["C", 0.5, 1.0, 0.4414], ["C", 0.6667, 0.3333, 0.4414], ["C", 0.8333, 0.6667, 0.4414], ["C", 0.8333, 0.1667, 0.4414], ["Si", 1.0, 0.5, 0.398], ["Si", 0.1667, 0.8333, 0.398], ["Si", 0.0, 0.0, 0.398], ["Si", 0.1667, 0.3333, 0.398], ["Si", 0.3333, 0.6667, 0.398], ["Si", 0.3333, 0.1667, 0.398], ["Si", 0.5, 0.5, 0.398], ["Si", 0.6667, 0.8333, 0.398], ["Si", 0.5, 1.0, 0.398], ["Si", 0.6667, 0.3333, 0.398], ["Si", 0.8333, 0.6667, 0.398], ["Si", 0.8333, 0.1667, 0.398], ["C", 0.1667, 0.6667, 0.3835], ["C", 0.3333, 0.0, 0.3835], ["C", 0.1667, 0.1667, 0.3835], ["C", 0.3333, 0.5, 0.3835], ["C", 0.5, 0.8333, 0.3835], ["C", 0.5, 0.3333, 0.3835], ["C", 0.6667, 0.6667, 0.3835], ["C", 0.8333, 0.0, 0.3835], ["C", 0.6667, 0.1667, 0.3835], ["C", 0.8333, 0.5, 0.3835], ["C", 0.0, 0.8333, 0.3835], ["C", 0.0, 0.3333, 0.3835], ["H", 0.1667, 0.6667, 0.3589], ["H", 0.3333, 0.0, 0.3589], ["H", 0.1667, 0.1667, 0.3589], ["H", 0.3333, 0.5, 0.3589], ["H", 0.5, 0.8333, 0.3589], ["H", 0.5, 0.3333, 0.3589], ["H", 0.6667, 0.6667, 0.3589], ["H", 0.8333, 0.0, 0.3589], ["H", 0.6667, 0.1667, 0.3589], ["H", 0.8333, 0.5, 0.3589], ["H", 0.0, 0.8333, 0.3589], ["H", 0.0, 0.3333, 0.3589], ["Si", 0.999, 0.4942, 0.0012], ["Si", 0.1662, 0.8332, 0.9982], ["Si", 0.0032, 0.9966, 0.9986], ["Si", 0.1638, 0.3289, 0.0007], ["Si", 0.3315, 0.6586, 0.9991], ["Si", 0.3349, 0.1646, 0.0018], ["Si", 0.4986, 0.4932, 0.0013], ["Si", 0.6638, 0.8309, 0.9988], ["Si", 0.5047, 0.9945, 0.9996], ["Si", 0.6635, 0.3283, 0.0007], ["Si", 0.8343, 0.6594, 0.9988], ["Si", 0.8358, 0.1664, 0.0019], ["C", 0.1668, 0.6659, 0.0126], ["C", 0.3358, 0.9961, 0.0131], ["C", 0.1662, 0.163, 0.0142], ["C", 0.3323, 0.4951, 0.0144], ["C", 0.4975, 0.8266, 0.0143], ["C", 0.5001, 0.3298, 0.0167], ["C", 0.6678, 0.6648, 0.0124], ["C", 0.8342, 0.9961, 0.0129], ["C", 0.6665, 0.1632, 0.0144], ["C", 0.832, 0.4948, 0.0144], ["C", 0.999, 0.8291, 0.0136], ["C", 0.0011, 0.3311, 0.0168], ["Si", 0.1669, 0.6671, 0.0571], ["Si", 0.3339, 0.9989, 0.0573], ["Si", 0.1662, 0.1661, 0.0577], ["Si", 0.3328, 0.499, 0.0578], ["Si", 0.4992, 0.8318, 0.0576], ["Si", 0.5, 0.3327, 0.0588], ["Si", 0.6672, 0.6668, 0.0571], ["Si", 0.8337, 0.9989, 0.0572], ["Si", 0.6663, 0.1662, 0.0579], ["Si", 0.8328, 0.4989, 0.0578], ["Si", 0.9996, 0.8324, 0.0572], ["Si", 0.0003, 0.3331, 0.0588], ["C", 0.1667, 0.5, 0.0721], ["C", 0.3333, 0.8333, 0.0721], ["C", 0.1667, 1.0, 0.0721], ["C", 0.3333, 0.3333, 0.0721], ["C", 0.5, 0.6667, 0.0721], ["C", 0.5, 0.1667, 0.0721], ["C", 0.6667, 0.5, 0.0721], ["C", 0.8333, 0.8333, 0.0721], ["C", 0.6667, 1.0, 0.0721], ["C", 0.8333, 0.3333, 0.0721], ["C", 0.0, 0.6667, 0.0721], ["C", 0.0, 0.1667, 0.0721], ["Si", 0.1667, 0.5, 0.1156], ["Si", 0.3333, 0.8333, 0.1156], ["Si", 0.1667, 1.0, 0.1156], ["Si", 0.3333, 0.3333, 0.1156], ["Si", 0.5, 0.6667, 0.1156], ["Si", 0.5, 0.1667, 0.1156], ["Si", 0.6667, 0.5, 0.1156], ["Si", 0.8333, 0.8333, 0.1156], ["Si", 0.6667, 1.0, 0.1156], ["Si", 0.8333, 0.3333, 0.1156], ["Si", 0.0, 0.6667, 0.1156], ["Si", 0.0, 0.1667, 0.1156], ["C", 0.1667, 0.6667, 0.1301], ["C", 0.3333, 0.0, 0.1301], ["C", 0.1667, 0.1667, 0.1301], ["C", 0.3333, 0.5, 0.1301], ["C", 0.5, 0.8333, 0.1301], ["C", 0.5, 0.3333, 0.1301], ["C", 0.6667, 0.6667, 0.1301], ["C", 0.8333, 0.0, 0.1301], ["C", 0.6667, 0.1667, 0.1301], ["C", 0.8333, 0.5, 0.1301], ["C", 0.0, 0.8333, 0.1301], ["C", 0.0, 0.3333, 0.1301], ["Si", 0.1667, 0.6667, 0.1734], ["Si", 0.3333, 0.0, 0.1734], ["Si", 0.1667, 0.1667, 0.1734], ["Si", 0.3333, 0.5, 0.1734], ["Si", 0.5, 0.8333, 0.1734], ["Si", 0.5, 0.3333, 0.1734], ["Si", 0.6667, 0.6667, 0.1734], ["Si", 0.8333, 0.0, 0.1734], ["Si", 0.6667, 0.1667, 0.1734], ["Si", 0.8333, 0.5, 0.1734], ["Si", 0.0, 0.8333, 0.1734], ["Si", 0.0, 0.3333, 0.1734], ["C", 1.0, 0.5, 0.1878], ["C", 0.1667, 0.8333, 0.1878], ["C", 0.0, 0.0, 0.1878], ["C", 0.1667, 0.3333, 0.1878], ["C", 0.3333, 0.6667, 0.1878], ["C", 0.3333, 0.1667, 0.1878], ["C", 0.5, 0.5, 0.1878], ["C", 0.6667, 0.8333, 0.1878], ["C", 0.5, 1.0, 0.1878], ["C", 0.6667, 0.3333, 0.1878], ["C", 0.8333, 0.6667, 0.1878], ["C", 0.8333, 0.1667, 0.1878], ["Si", 1.0, 0.5, 0.2312], ["Si", 0.1667, 0.8333, 0.2312], ["Si", 0.0, 0.0, 0.2312], ["Si", 0.1667, 0.3333, 0.2312], ["Si", 0.3333, 0.6667, 0.2312], ["Si", 0.3333, 0.1667, 0.2312], ["Si", 0.5, 0.5, 0.2312], ["Si", 0.6667, 0.8333, 0.2312], ["Si", 0.5, 1.0, 0.2312], ["Si", 0.6667, 0.3333, 0.2312], ["Si", 0.8333, 0.6667, 0.2312], ["Si", 0.8333, 0.1667, 0.2312], ["C", 0.1667, 0.6667, 0.2457], ["C", 0.3333, 0.0, 0.2457], ["C", 0.1667, 0.1667, 0.2457], ["C", 0.3333, 0.5, 0.2457], ["C", 0.5, 0.8333, 0.2457], ["C", 0.5, 0.3333, 0.2457], ["C", 0.6667, 0.6667, 0.2457], ["C", 0.8333, 0.0, 0.2457], ["C", 0.6667, 0.1667, 0.2457], ["C", 0.8333, 0.5, 0.2457], ["C", 0.0, 0.8333, 0.2457], ["C", 0.0, 0.3333, 0.2457], ["H", 0.1667, 0.6667, 0.2703], ["H", 0.3333, 0.0, 0.2703], ["H", 0.1667, 0.1667, 0.2703], ["H", 0.3333, 0.5, 0.2703], ["H", 0.5, 0.8333, 0.2703], ["H", 0.5, 0.3333, 0.2703], ["H", 0.6667, 0.6667, 0.2703], ["H", 0.8333, 0.0, 0.2703], ["H", 0.6667, 0.1667, 0.2703], ["H", 0.8333, 0.5, 0.2703], ["H", 0.0, 0.8333, 0.2703], ["H", 0.0, 0.3333, 0.2703], ["O", 0.1368, 0.8366, 0.667], ["O", 0.0185, 0.4569, 0.8614], ["O", 0.4939, 0.4651, 0.9644], ["Si", 0.5642, 0.6408, 0.688], ["O", 0.7269, 0.1543, 0.7774], ["O", 0.5279, 0.48, 0.8637], ["P", 0.8011, 0.5046, 0.7914], ["O", 0.9662, 0.8075, 0.9156], ["O", 0.3669, 0.1338, 0.8648], ["Si", 0.0936, 0.926, 0.9377], ["O", 0.6927, 0.597, 0.9123], ["Si", 0.0035, 0.0229, 0.7309], ["O", 0.489, 0.1368, 0.7592], ["O", 0.4144, 0.5482, 0.9103], ["Si", 0.1937, 0.1647, 0.7876], ["O", 0.8756, 0.6574, 0.783], ["O", 0.2554, 0.3363, 0.7764], ["O", 0.1748, 0.3892, 0.6682], ["O", 0.2082, 0.0332, 0.9115], ["Si", 0.6625, 0.2236, 0.7534], ["O", 0.6909, 0.2017, 0.7182], ["O", 0.8356, 0.9879, 0.7242], ["O", 0.9966, 0.4698, 0.9641], ["O", 0.3171, 0.1768, 0.6684], ["O", 0.057, 0.3809, 0.7544], ["O", 0.6222, 0.7873, 0.6661], ["Si", 0.6719, 0.8243, 0.8038], ["O", 0.4767, 0.3353, 0.9142], ["Si", 0.0301, 0.4913, 0.8978], ["O", 0.0344, 0.077, 0.7661], ["O", 0.4564, 0.0573, 0.9113], ["O", 0.5873, 0.668, 0.8198], ["O", 0.0259, 0.5175, 0.6667], ["O", 0.5321, 0.5094, 0.6651], ["O", 0.8424, 0.9084, 0.8188], ["O", 0.0014, 0.8748, 0.7177], ["Si", 0.4123, 0.1275, 0.8284], ["O", 0.1517, 0.4566, 0.8085], ["Si", 0.3477, 0.6423, 0.925], ["Si", 0.9122, 0.8548, 0.8491], ["O", 0.3268, 0.6371, 0.962], ["O", 0.3492, 0.1788, 0.9642], ["O", 0.8157, 0.1757, 0.6669], ["O", 0.7158, 0.0255, 0.918], ["O", 0.9872, 0.3373, 0.9138], ["O", 0.4146, 0.5786, 0.7071], ["O", 0.853, 0.1853, 0.9648], ["O", 0.838, 0.1557, 0.8313], ["O", 0.583, 0.165, 0.8264], ["O", 0.7259, 0.3922, 0.765], ["Si", 0.5271, 0.4951, 0.9006], ["O", 0.6488, 0.8373, 0.9608], ["O", 0.1615, 0.8504, 0.9603], ["O", 0.7017, 0.8116, 0.7693], ["Si", 0.4907, 0.3196, 0.9503], ["O", 0.0601, 0.8672, 0.8392], ["P", 0.1861, 0.4341, 0.7736], ["Si", 0.688, 0.8382, 0.7335], ["O", 0.1465, 0.1517, 0.7115], ["O", 0.6697, 0.3176, 0.6665], ["O", 0.4703, 0.8096, 0.9191], ["O", 0.5252, 0.8223, 0.7315], ["O", 0.6067, 0.9266, 0.8132], ["O", 0.0953, 0.1565, 0.8194], ["O", 0.9399, 0.0028, 0.8665], ["Si", 0.995, 0.8393, 0.6813], ["O", 0.1976, 0.6028, 0.908], ["O", 0.9181, 0.5469, 0.9082], ["O", 0.4194, 0.3214, 0.7181], ["O", 0.3163, 0.673, 0.663], ["O", 0.2068, 0.6125, 0.7147], ["Si", 0.9925, 0.324, 0.9502], ["O", 0.3499, 0.2117, 0.8095], ["O", 0.025, 0.9968, 0.9608], ["O", 0.9896, 0.9764, 0.6654], ["P", 0.306, 0.1899, 0.7039], ["O", 0.3115, 0.8655, 0.7513], ["Si", 0.6762, 0.1804, 0.6813], ["Si", 0.6432, 0.5731, 0.8378], ["O", 0.6747, 0.4681, 0.8158], ["O", 0.2511, 0.8707, 0.8768], ["P", 0.332, 0.0273, 0.8925], ["Si", 0.366, 0.6669, 0.7305], ["Si", 0.9401, 0.0856, 0.8342], ["O", 0.1494, 0.6837, 0.8284], ["O", 0.5328, 0.0338, 0.6678], ["Si", 0.8522, 0.64, 0.9244], ["O", 0.793, 0.6908, 0.8554], ["O", 0.637, 0.3232, 0.9631], ["O", 0.8986, 0.4536, 0.8086], ["O", 0.8436, 0.6421, 0.9617], ["P", 0.3342, 0.0123, 0.7493], ["Si", 0.1959, 0.8402, 0.8406], ["Si", 0.1789, 0.5399, 0.6808], ["O", 0.6854, 0.7043, 0.715], ["P", 0.6006, 0.9271, 0.9382], ["O", 0.3166, 0.0503, 0.7146], ["Si", 0.0538, 0.511, 0.8263], ["Si", 0.6838, 0.1037, 0.8126], ["O", 0.1379, 0.3247, 0.9631], ["O", 0.855, 0.694, 0.6668], ["O", 0.3261, 0.9557, 0.8201], ["O", 0.2328, 0.0459, 0.7679], ["O", 0.3214, 0.5876, 0.7648], ["O", 0.5304, 0.9869, 0.9623]]}, "definitions": "The barrier for holes is the channel's valence edge less the insulator's, and that for electrons is the insulator's conduction edge less the channel's. By our own rule, the glass's valence edge passes over one filled level for every 20 anions, which in oxides usually puts it 0.2 to 0.7 eV under the highest, and with nitrogen can put it further. Its conduction edge passes over up to as many empty levels that are spread over fewer than ten atoms.", "run_times": ["r²SCAN and HSE06 on the channel's crystal (8 atoms): 8 s on 16 vCPUs (Intel Xeon).", "melt, quench and vibrations of the glass with PET-MAD, 6 runs (124 atoms): 1,257 to 6,115 s each on 4 vCPUs (AMD EPYC, Intel Xeon).", "r²SCAN relaxation of the glass in the DFT code, 6 runs (124 atoms): 129 to 330 s each on 16 vCPUs (AMD EPYC, Intel Xeon).", "levels of the glass in the DFT code, once with HSE06 and twice with dielectric-dependent PBE0, 6 runs (124 atoms): 301 to 378 s each on 16 vCPUs (AMD EPYC).", "melt and quench of the insulator on the channel with PET-MAD, 10 runs (273 atoms): 1,399 to 3,862 s each on 16 vCPUs (AMD EPYC, Intel Xeon).", "r²SCAN relaxation of the stack in the DFT code, 10 runs (369 atoms): 152 to 382 s each on 16 vCPUs (AMD EPYC, Intel Xeon)."]}